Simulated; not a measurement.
{"material": "amorphous B₂Hf₂O₇ on InAs", "family": "amorphous insulators on silicon, germanium and other cubic channels", "design": {"channel": "InAs", "host": "B", "guest": "Hf", "share": 0.5, "nitrogen": 0}, "what": "one cell of amorphous B₂Hf₂O₇", "formula": "Hf20B20O70", "method": "Quenched from the melt with the learned potential PET-MAD, which also gave the vibrations, and relaxed with its cell in r²SCAN (our DFT code). The gap with vibrations is from one snapshot, so its difference from the gap at rest is noisy. A gap is at Γ. It passes over one filled level for every 20 anions, and up to as many empty ones that are spread over fewer than ten atoms. The optical permittivity is from r²SCAN in VASP.", "check_against_measurements": {"summary": "This method failed its check, against internal photoemission from one group on 12 channels and photoemission from seven groups on silicon. Between channels, a change in the insulator's conduction edge over the channel's valence edge was 0.68 eV off (root mean square), where 0.5 was allowed and predicting no change gives 0.70. A change of insulator was 0.69 eV off for electrons, against 0.64, and 0.87 for holes, against 0.92. Without silica, both were about twice as far off as predicting no change. Against internal photoemission, the conduction edges of insulators other than silica lay 0.5 eV too low on silicon, on average, and 0.5 eV too high on germanium. Barriers for holes were 0.7 eV too high on average, and Al₂O₃'s and HfO₂'s on silicon 0.9 to 2.3 eV too high. Nine of the alloy channels weren't compared, SiGe among them. The channel's gap, which the barrier for electrons subtracts, is unchecked, as are the density, the permittivity and the bonds.", "properties": {}}, "caveats": ["By our own rule, a cell is partly crystallised if its cations' strongest Bragg peak is over half a perfect crystal's. Glassy ones have 0.15 to 0.4 of it, and some lie between.", "The hybrid's gaps of these glasses can miss those of real films by about 2 eV either way. Silica's is 9.9 eV against a measured 8.9 (Afanas'ev and Stesmans, 2000)."], "quench_ps": 13.8, "partly_crystallised": false, "density_g_cm3": 5.655, "optical_permittivity_zz": 3.09, "gap_ev": {"r2scan": 4.704, "hse06": 5.845, "dielectric_dependent_pbe0": 7.363, "dielectric_dependent_pbe0_with_vibrations": 7.469}, "cations": {"B": {"anions_around": 3.05, "median_bond_angstrom": 1.376}, "Hf": {"anions_around": 6.25, "median_bond_angstrom": 2.11}}, "largest_force_left_ev_angstrom": 0.021, "structure_from_learned_potential": {"lattice_angstrom": [[11.404, 0.0, 0.0], [0.0, 11.404, 0.0], [0.0, 0.0, 11.404]], "sites_fractional": [["O", 0.0358, 0.8351, 0.2079], ["Hf", 0.2645, 0.3609, 0.2758], ["O", 0.1382, 0.7563, 0.4257], ["O", 0.4231, 0.6324, 0.2427], ["O", 0.3839, 0.6599, 0.496], ["Hf", 0.5402, 0.5624, 0.5544], ["Hf", 0.4972, 0.7814, 0.1946], ["Hf", 0.2516, 0.2018, 0.7924], ["Hf", 0.7394, 0.6626, 0.0303], ["O", 0.0392, 0.1926, 0.7382], ["B", 0.675, 0.8123, 0.5749], ["O", 0.656, 0.2174, 0.6285], ["O", 0.8597, 0.5163, 0.0133], ["O", 0.4764, 0.4917, 0.0465], ["O", 0.2191, 0.0997, 0.6327], ["O", 0.2863, 0.609, 0.8488], ["B", 0.7807, 0.4293, 0.6209], ["O", 0.3975, 0.1404, 0.1654], ["O", 0.5873, 0.5481, 0.3847], ["O", 0.6287, 0.8337, 0.6842], ["B", 0.3596, 0.3864, 0.6922], ["B", 0.8983, 0.3412, 0.4445], ["B", 0.9336, 0.7702, 0.2187], ["O", 0.7433, 0.0817, 0.1986], ["O", 0.3784, 0.9863, 0.4627], ["O", 0.9798, 0.8166, 0.8209], ["O", 0.2218, 0.503, 0.3576], ["B", 0.5011, 0.0835, 0.1548], ["O", 0.2584, 0.3874, 0.7652], ["O", 0.0021, 0.6409, 0.9259], ["Hf", 0.6714, 0.98, 0.3609], ["B", 0.6064, 0.1352, 0.5595], ["O", 0.6891, 0.3933, 0.2098], ["O", 0.784, 0.087, 0.9976], ["O", 0.6531, 0.2892, 0.8741], ["Hf", 0.5407, 0.4844, 0.2214], ["O", 0.4793, 0.4566, 0.8496], ["B", 0.9472, 0.1929, 0.8179], ["O", 0.0371, 0.8576, 0.5657], ["O", 0.322, 0.2787, 0.9531], ["B", 0.5497, 0.7689, 0.7457], ["O", 0.593, 0.7855, 0.032], ["O", 0.5157, 0.9907, 0.2347], ["O", 0.1515, 0.6842, 0.6235], ["Hf", 0.3227, 0.0238, 0.3092], ["B", 0.1642, 0.5545, 0.1211], ["B", 0.5414, 0.4886, 0.9438], ["B", 0.9722, 0.5614, 0.0101], ["O", 0.6551, 0.5254, 0.9446], ["O", 0.3896, 0.0887, 0.7986], ["O", 0.719, 0.9016, 0.5105], ["Hf", 0.7277, 0.6632, 0.3503], ["O", 0.6681, 0.0536, 0.8282], ["B", 0.7031, 0.0936, 0.0829], ["Hf", 0.0765, 0.1682, 0.3451], ["O", 0.0519, 0.5247, 0.0901], ["O", 0.0008, 0.0654, 0.4822], ["O", 0.158, 0.1289, 0.9194], ["O", 0.8163, 0.3184, 0.3571], ["O", 0.3874, 0.4837, 0.6283], ["O", 0.5314, 0.062, 0.6231], ["O", 0.8762, 0.0921, 0.8098], ["O", 0.6693, 0.457, 0.5895], ["Hf", 0.0565, 0.0391, 0.6506], ["B", 0.8587, 0.0672, 0.2426], ["O", 0.6449, 0.6402, 0.1867], ["O", 0.4308, 0.365, 0.273], ["O", 0.1482, 0.2556, 0.1801], ["O", 0.8934, 0.7573, 0.3349], ["O", 0.413, 0.2805, 0.6917], ["Hf", 0.368, 0.9949, 0.6369], ["O", 0.1324, 0.9385, 0.7694], ["B", 0.1111, 0.7612, 0.5458], ["Hf", 0.0125, 0.9004, 0.3915], ["O", 0.1939, 0.6611, 0.1669], ["O", 0.8102, 0.721, 0.8839], ["Hf", 0.2841, 0.6644, 0.3553], ["O", 0.2534, 0.1998, 0.364], ["O", 0.1509, 0.9944, 0.3437], ["O", 0.5843, 0.1077, 0.071], ["O", 0.8506, 0.9803, 0.3272], ["Hf", 0.2372, 0.1646, 0.0623], ["O", 0.6217, 0.8146, 0.3167], ["O", 0.8655, 0.7326, 0.1301], ["B", 0.9284, 0.7244, 0.8756], ["O", 0.8179, 0.5205, 0.3164], ["Hf", 0.3142, 0.6628, 0.6852], ["O", 0.8137, 0.4518, 0.7343], ["O", 0.3432, 0.8323, 0.6749], ["O", 0.5097, 0.6639, 0.7041], ["O", 0.3303, 0.8359, 0.2634], ["O", 0.6209, 0.1204, 0.4421], ["Hf", 0.7862, 0.3937, 0.8882], ["B", 0.0881, 0.8627, 0.8475], ["Hf", 0.558, 0.1807, 0.772], ["B", 0.4922, 0.8068, 0.9646], ["O", 0.0112, 0.3066, 0.4235], ["B", 0.7714, 0.0769, 0.8756], ["O", 0.9204, 0.2819, 0.89], ["O", 0.956, 0.1239, 0.2201], ["O", 0.6743, 0.6993, 0.527], ["O", 0.869, 0.3901, 0.5489], ["O", 0.3944, 0.8189, 0.0367], ["Hf", 0.2047, 0.8336, 0.1065], ["B", 0.7747, 0.4102, 0.2919], ["O", 0.248, 0.4679, 0.1062], ["O", 0.1423, 0.8381, 0.9514], ["Hf", 0.323, 0.4608, 0.9312], ["O", 0.5013, 0.8122, 0.848], ["O", 0.2289, 0.0024, 0.1333]]}, "structure_after_r2scan": {"lattice_angstrom": [[10.714, 0.192, 0.262], [0.192, 11.79, -0.012], [0.262, -0.012, 11.414]], "sites_fractional": [["O", 0.0207, 0.8402, 0.2188], ["Hf", 0.2254, 0.3673, 0.3089], ["O", 0.1138, 0.762, 0.4471], ["O", 0.4077, 0.6187, 0.2567], ["O", 0.3652, 0.6579, 0.5134], ["Hf", 0.5404, 0.5708, 0.5716], ["Hf", 0.4867, 0.7578, 0.1948], ["Hf", 0.2641, 0.2068, 0.8148], ["Hf", 0.7453, 0.6426, 0.0368], ["O", 0.0909, 0.195, 0.7312], ["B", 0.6458, 0.8224, 0.5625], ["O", 0.6762, 0.2386, 0.586], ["O", 0.8934, 0.5209, 0.9901], ["O", 0.4722, 0.4684, 0.0701], ["O", 0.2327, 0.0421, 0.5855], ["O", 0.2866, 0.6053, 0.8663], ["B", 0.8143, 0.4529, 0.6213], ["O", 0.4038, 0.1367, 0.1555], ["O", 0.5803, 0.5455, 0.3997], ["O", 0.5659, 0.8595, 0.6542], ["B", 0.3545, 0.3968, 0.7136], ["B", 0.9457, 0.359, 0.4456], ["B", 0.925, 0.7657, 0.2309], ["O", 0.7413, 0.0588, 0.1646], ["O", 0.4417, 0.967, 0.4366], ["O", 0.9511, 0.8511, 0.8451], ["O", 0.1866, 0.5157, 0.3811], ["B", 0.4991, 0.0624, 0.129], ["O", 0.2498, 0.3915, 0.7915], ["O", 0.0126, 0.6658, 0.897], ["Hf", 0.6302, 0.9728, 0.3576], ["B", 0.6234, 0.1615, 0.5163], ["O", 0.6927, 0.3808, 0.2428], ["O", 0.8, 0.0738, 0.9633], ["O", 0.6811, 0.2895, 0.8405], ["Hf", 0.5281, 0.4681, 0.2471], ["O", 0.4813, 0.4523, 0.8703], ["B", 0.9852, 0.198, 0.8077], ["O", 0.0065, 0.8722, 0.5829], ["O", 0.3147, 0.2814, 0.9706], ["B", 0.4864, 0.7929, 0.7357], ["O", 0.5832, 0.7496, 0.0294], ["O", 0.5047, 0.9702, 0.2059], ["O", 0.1288, 0.7087, 0.6505], ["Hf", 0.319, 0.0116, 0.3099], ["B", 0.1666, 0.5575, 0.1243], ["B", 0.5441, 0.4698, 0.9665], ["B", 0.0034, 0.5742, 0.9662], ["O", 0.668, 0.4962, 0.9689], ["O", 0.4029, 0.0914, 0.772], ["O", 0.7043, 0.9029, 0.4986], ["Hf", 0.7205, 0.6562, 0.3488], ["O", 0.6926, 0.0624, 0.7834], ["B", 0.7094, 0.0693, 0.0497], ["Hf", 0.0603, 0.1556, 0.3481], ["O", 0.1082, 0.53, 0.0193], ["O", 0.9726, 0.0728, 0.488], ["O", 0.1682, 0.1226, 0.9356], ["O", 0.8685, 0.3256, 0.3585], ["O", 0.38, 0.492, 0.651], ["O", 0.5374, 0.0985, 0.5847], ["O", 0.9091, 0.1064, 0.7818], ["O", 0.6954, 0.4829, 0.5986], ["Hf", 0.0599, 0.0354, 0.6459], ["B", 0.8486, 0.0495, 0.2284], ["O", 0.6373, 0.6179, 0.1915], ["O", 0.4051, 0.3666, 0.3156], ["O", 0.1279, 0.2636, 0.1951], ["O", 0.8828, 0.753, 0.3477], ["O", 0.4183, 0.2954, 0.7032], ["Hf", 0.401, 0.987, 0.6239], ["O", 0.1243, 0.9504, 0.7798], ["B", 0.0858, 0.7754, 0.5666], ["Hf", 0.9826, 0.9033, 0.4039], ["O", 0.1673, 0.6612, 0.1719], ["O", 0.7951, 0.7204, 0.8902], ["Hf", 0.2638, 0.6619, 0.3738], ["O", 0.2492, 0.1696, 0.3519], ["O", 0.1363, 0.9834, 0.3562], ["O", 0.5831, 0.0749, 0.0351], ["O", 0.8282, 0.9721, 0.317], ["Hf", 0.2305, 0.166, 0.0835], ["O", 0.6148, 0.802, 0.306], ["O", 0.8639, 0.716, 0.1442], ["B", 0.9161, 0.7454, 0.8746], ["O", 0.8278, 0.5175, 0.3183], ["Hf", 0.2978, 0.6612, 0.7047], ["O", 0.8506, 0.4613, 0.7346], ["O", 0.356, 0.8294, 0.7014], ["O", 0.4973, 0.6728, 0.7141], ["O", 0.3147, 0.8232, 0.2728], ["O", 0.6421, 0.1359, 0.4015], ["Hf", 0.8094, 0.3916, 0.8799], ["B", 0.0708, 0.8874, 0.8643], ["Hf", 0.5805, 0.194, 0.7354], ["B", 0.484, 0.7937, 0.9648], ["O", 0.0673, 0.3136, 0.431], ["B", 0.7932, 0.0788, 0.8428], ["O", 0.9534, 0.2796, 0.885], ["O", 0.9526, 0.1067, 0.2166], ["O", 0.6588, 0.7096, 0.5273], ["O", 0.9093, 0.4193, 0.5418], ["O", 0.3786, 0.8042, 0.042], ["Hf", 0.1928, 0.8369, 0.1166], ["B", 0.7931, 0.4078, 0.3043], ["O", 0.241, 0.4647, 0.1496], ["O", 0.1245, 0.8594, 0.9663], ["Hf", 0.3087, 0.4594, 0.9548], ["O", 0.5014, 0.8242, 0.8547], ["O", 0.2272, 0.0007, 0.1459]]}, "run_times": ["r²SCAN and HSE06 on the channel's crystal in our DFT code (8 atoms): 52 s on 16 vCPUs (AMD EPYC).", "melt, quench and vibrations of the glass with PET-MAD, 6 runs (110 atoms): 899 to 1,088 s each on 4 vCPUs (Intel Xeon).", "r²SCAN relaxation of the glass in our DFT code, 6 runs (110 atoms): 247 to 1,365 s each on 16 vCPUs (AMD EPYC, Intel Xeon).", "levels of the glass in our DFT code, once with HSE06 and twice with dielectric-dependent PBE0, 6 runs (110 atoms): 320 to 625 s each on 16 vCPUs (AMD EPYC, Intel Xeon).", "melt and quench of the insulator on the channel with PET-MAD, 10 runs (265 atoms): 1,028 to 1,504 s each on 16 vCPUs (AMD EPYC).", "r²SCAN relaxation of the stack in our DFT code, 10 runs (265 atoms): 371 to 854 s each on 16 vCPUs (AMD EPYC, Intel Xeon)."]}